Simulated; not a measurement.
{"formula": "ThFe2Al10", "space_group": "Cmcm", "property": "magnetic ground state among collinear orders", "method": {"name": "r²SCAN", "program": "dft", "known_error": "On metals of V to Ni other than oxides and halides in our tests, it told rightly whether a magnet has a net moment or is an antiferromagnet in 82 of 96, made strong magnets' net moments 14% too large on average, and gave moments to 13 of 22 that have no magnetic order. Its competing phases and elements may have used one too. Put on one zero, their energies agreed within 0.13 meV per atom in nine of ten, but about one magnetic run in fifty ended in another state."}, "notes": ["The moments are spins alone, and a site's is that within a sphere whose radius is about 0.4 of its atom's shortest bond.", "The values with spin–orbit coupling rest on a further run, with no atom moved and the spins started along c. All the others leave it out.", "r²SCAN can give a metal moments that are too large, or that the real one lacks, and can choose the wrong order."], "caution": "Some of these results are doubtful; see the notes after them.", "values": {"magnetic_order": "antiferromagnetic", "kind_of_order_is_decided_in_this_method": true, "net_moment_μB_per_formula_unit": 0.0, "site_moments_μB": {"Fe": [1.03, -1.03]}, "with_spin_orbit": {"sizes_of_spin_moments_μB": {"Fe": 1.01}}, "without_it_on_the_same_k_points": {"sizes_of_spin_moments_μB": {"Fe": 1.04}}}, "structure": {"cell": {"a": 8.911, "b": 10.208, "c": 8.983}, "sites": [["Th", "4c", 0, 0.125, 0.25], ["Fe", "8d", 0.25, 0.25, 0], ["Al", "8e", 0.2283, 0, 0], ["Al", "8f", 0, 0.162, 0.5996], ["Al", "8f", 0, 0.3771, 0.0506], ["Al", "8g", 0.1484, 0.6291, 0.25], ["Al", "8g", 0.2303, 0.3628, 0.25]], "relaxed_in": "r²SCAN", "starting_structure": "a calculated one from the Materials Project"}, "ground_state": {"method": "r²SCAN", "program": "dft", "energy_above_hull_meV_per_atom": 0}, "notes_on_the_results": {"notes": ["With no atom moved, an order that alternates from cell to cell lies 5.2 meV per Fe lower than the order that the search found.", "Spins are opposed in all of the Fe–Fe pairs at 4.46 Å and in all at 4.49 Å. The spins form alternating (111) layers, 2.7 Å apart.", "This is the lowest state found from eight collinear starts. With the two compared states relaxed and with the full k-points, this state lies 9.6 meV per Fe below the state without moments."]}}